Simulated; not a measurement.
{"formula": "Zn2TiWO6", "space_group": "R3", "property": "magnetic ground state among collinear orders", "method": {"name": "r²SCAN+U (U = 1.4 eV on Ti and 3 eV on W)", "program": "dft", "known_error": "On oxides and halides with a U in our tests, it told rightly whether a magnet has a net moment or is an antiferromagnet in 158 of 184, missed measured ordered moments by 0.3 μB on average, and gave an order to 10 of 11 that really have none. Its competing phases and elements may have used any of our builds. Put on one zero, their energies agreed within 0.13 meV per atom in nine of ten, but about one magnetic run in fifty ended in another state."}, "notes": ["The moments are spins alone, and a site's is that within a sphere whose radius is about 0.4 of its atom's shortest bond. That holds only a third to three quarters of a 4d or 5d ion's spin.", "The values with spin–orbit coupling rest on a further run, with no atom moved and the spins started along c. All the others leave it out.", "The gap in r²SCAN+U may be too narrow, but a U on Mo or W can also open a gap in a crystal that is really a metal.", "The magnetic orders were compared without spin–orbit coupling, which is strong on W, and can change which is lowest."], "caution": "Some of these results are doubtful; see the notes after them.", "structure": {"cell": {"a": 5.163, "c": 13.886}, "sites": [["Zn", "3a", 0, 0, 0], ["Zn", "3a", 0, 0, 0.4885], ["Ti", "3a", 0, 0, 0.2184], ["W", "3a", 0, 0, 0.715], ["O", "9b", -0.0036, 0.6303, 0.9573], ["O", "9b", 0.0438, 0.3509, 0.793]], "relaxed_in": "r²SCAN+U (U = 1.4 eV on Ti and 3 eV on W)", "starting_structure": "a calculated one from the Alexandria database"}, "values": {"magnetic_order": "antiferromagnetic", "kind_of_order_is_decided_in_this_method": true, "net_moment_μB_per_formula_unit": 0.0, "site_moments_μB": {"W": [0.92, -0.92]}, "with_spin_orbit": {"sizes_of_spin_moments_μB": {"W": 0.89}}, "without_it_on_the_same_k_points": {"sizes_of_spin_moments_μB": {"W": 0.92}}, "list_of_orders": [{"order": "the ground state's order (spins opposed in none of the W–W pairs at 5.16 Å and all at 5.51 Å)", "energy_meV_per_magnetic_atom": -7.6}, {"order": "spins opposed in 2/3 of the W–W pairs at 5.16 Å and 1/3 at 5.51 Å", "energy_meV_per_magnetic_atom": -4.4}, {"order": "spins opposed in 2/3 of the W–W pairs at 5.16 Å and 2/3 at 5.51 Å", "energy_meV_per_magnetic_atom": -4.2}, {"order": "parallel spins", "energy_meV_per_magnetic_atom": 0}]}, "ground_state": {"method": "r²SCAN+U", "program": "dft", "energy_above_hull_meV_per_atom": 81}, "notes_on_the_results": {"notes": ["By their coarse meshes of k-points, the list's energies can be several meV off.", "The lowest calculated mixture of competing phases rests on the fitted energy of W, with which that metal's compounds are usually off by 0.1 eV for each of its atoms, and seldom by over 0.3. Alloys and other metal-rich compounds of W are left out in r²SCAN+U, and one of them might lower the mixture.", "Spins are parallel out to 5.16 Å, and opposed in all of the W–W pairs at 5.51 Å and in all at 7.55 Å. The spins form alternating (001) layers, 4.6 Å apart.", "This is the lowest state found from five collinear starts. The list's distances and energies, per W, are from rougher runs with fewer k-points, on the structure relaxed from parallel spins. With the full k-points, and relaxed only where that promised a gain, this state lies 7.6 meV per W below parallel spins. Relaxing this order promised next to no gain, so its structure is the one to which the parallel start relaxed. The list leaves out the state without moments, which lies at +1419.", "The electrons with a U may settle in several states, and this is the lowest that a search found in this cell."]}}